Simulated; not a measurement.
{"formula": "MgNbOsGa", "space_group": "F-43m", "property": "effective masses", "method": {"name": "r²SCAN without spin–orbit coupling or phonons, as the bare bands' conductivity masses, averaged over each edge's carriers at 300 K", "program": "The DFT code and BoltzTraP2 26.3.1", "known_error": "We have no test on the edges of a gap that may lie between d levels, whose masses depend strongly on the functional."}, "notes": ["The distance to the next band is the least at one k-point, among the states within 0.1 eV of the edge.", "Spin–orbit coupling on its heavy atoms can change the masses markedly.", "Spin–orbit coupling splits a degenerate valence top, and in our tests on nine cubic crystals made the holes' density-of-states mass 1.8 times lighter.", "The remaining notes are on the crystal's structure and ground state.", "In an intermetallic compound, boride, carbide or silicide of a transition metal, the gap in r²SCAN can be too wide as well as too narrow."], "structure": {"cell": {"a": 6.272}, "sites": [["Mg", "4a", 0, 0, 0], ["Nb", "4c", 0.25, 0.25, 0.25], ["Os", "4b", 0.5, 0.5, 0.5], ["Ga", "4d", 0.75, 0.75, 0.75]], "relaxed_in": "r²SCAN", "starting_structure": "a calculated one from the Open Quantum Materials Database"}, "values": {"electron_mass_mₑ": 0.39, "electron_density_of_states_mass_mₑ": 0.78, "effective_density_of_conduction_states_at_300_K_per_cm3": 1.7e+19, "conduction_bottom_at": "X", "distance_to_the_next_conduction_band_eV": 1.08, "hole_mass_mₑ": 0.51, "hole_density_of_states_mass_mₑ": 2.1, "effective_density_of_valence_states_at_300_K_per_cm3": 7.7e+19, "valence_top_at": "L", "distance_to_the_next_valence_band_eV": 0.0}, "ground_state": {"method": "r²SCAN", "program": "dft", "energy_above_hull_meV_per_atom": 10, "magnetic_order": "none"}, "notes_on_the_results": {"notes": ["Two bands meet at the valence top, to within 5 meV."]}, "run_times": {"this_property": ["r²SCAN single point with band energies, 6 runs (4 atoms, 7×7×7 k-mesh): from 6 s (bands at 45 k-points) to 15 s (bands at 320 k-points) on 4 vCPUs (Intel Xeon), summing to 67 s.", "BoltzTraP2, band interpolation and Boltzmann transport (4 atoms, 3 bands, 565 irreducible k-points): 66 s on 4 vCPUs (Intel Xeon).", "Together these used 8.9 vCPU-minutes."]}}